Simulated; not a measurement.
{"defect": "a vacancy of N", "place": "4.2 Å inside the electrode from interface 1", "stack": "monoclinic ZrO₂(010) between TiN(001) electrodes", "series": ["A vacancy of N, in a stack of monoclinic ZrO₂(010) between TiN(001) electrodes, by its depth"], "model": "The clean cell has 288 atoms and an area of 108 Å², with sides of 10.7 and 10.8 Å. It repeats the electrode and the oxide with no vacuum, so it's a shorted capacitor with two interfaces, whose outer planes of metal are 21.6 Å apart. The electrode is 5 atomic planes of rock-salt TiN(001). It's strained by +3.3% and −2.3% in the plane, to fit the oxide, which has r²SCAN's lattice. The oxide has its exact formula, with no further oxygen for the electrode. From interface 1 to 2, its planes of 8 cations have 12, 12, 16, 16, 16, 16, 13 and 11 O atoms before, between and after them. The electrode has drawn O outwards, so that the oxide's outer layers are rebuilt and have O vacancies of their own. The learned potential PET-MAD annealed its faces from 2200 K, with springs that kept the electrode whole and the layers from mixing. r²SCAN took the lowest of 3 such stacks, tried 14 local disturbances on it (none of the last round lowered it by over 0.06 eV), and relaxed its atoms and period. It is one model, and a real interface has many structures. This stack's scavenging energies on an inner site of N are for the electrode's middle plane. ", "method": "Plane-wave PAW DFT, with waves that fade out about a cutoff of 510 eV and end at 561, a shifted 2×2×1 k-mesh and 0.2 eV of Gaussian smearing, extrapolated to none. The meta-GGA r²SCAN relaxed all the atoms. The screened hybrid HSE06, the meta-GGA LAK and the GGA PBEsol are single points on its structures. Each functional's last run had a search for lower electronic states, and a free spin unless a note says otherwise. A hybrid gives the oxide the widest gap of these, and is the least suited to the metal. The learned potential PET-MAD relaxed 16 starts at this site. r²SCAN relaxed 1 of the resulting forms. Before r²SCAN's lowest form was chosen, another learned potential relaxed 64 distortions of the best so far, which gave no new form to try. The lattice is the clean stack's. Every formation energy includes r²SCAN's step to a 4×4×1 mesh, which is −0.07 eV. The oxide's band edges are its bulk's in the same functional, lined up by the potential at its inner atoms. The cell is neutral, so any charge on the defect comes from the electrodes, whose Fermi level sets it. Every value is for this cell's 9.2 × 10¹³ defects per cm², with no correction to a lone defect. Inside the oxide that density favours smaller charges, lowers a positive defect's levels and raises a negative one's. No value has vibrations or temperature.", "known_errors": "Against 10 measured barriers for electrons, in stacks with stoichiometric interfaces, HSE06 was 1.34 eV off on average (42% of their size), mostly too low. That failed our check, as it did no better between like cases than predicting no change. Against 8 measured barriers for electrons, in stacks with oxidised interfaces, HSE06 was 0.80 eV off on average (25% of their size), mostly too low. That failed our check, as it did no better between like cases than predicting no change. A defect's shift of the barrier had the measured sign in 9 of 9 cases in HSE06, as a median over sites, though 7 of those medians were under 0.1 eV. No formation energy or size of a shift was checked. Where this model's barriers differ from a real gate's, a defect inside the oxide can take another charge there, and its energy differs by about its charge times that. In r²SCAN, doubling the cell's area (at one k-point) lowered the formation energies of charged defects inside the oxide by 0.07 to 0.21 eV in HfO₂ (four cases, averaging 3.5% of their mean size) and by 0.4 to 0.5 eV in SiO₂ (three, 23%). It moved two in amorphous Al₂O₃ by −0.1 and +0.7 eV, the second of which had rebuilt the small cell's glass, and two at an interface by up to 0.06 eV. A harder search, from other random starts, agreed within 0.02 eV in 22 of 23 sampled cases, and lowered one O vacancy in a glass by 1.4 eV (23%). Both used only PET-MAD. Further starts from another learned potential lowered 5 of 50 cases by over 0.1 eV, by a median of 0.4 eV (19%) and up to 4.8, and the method says whether this case had those. No search annealed, so a lower form can still be missed, above all in a glass.", "notes": ["In LAK, r²SCAN and PBEsol the oxide's inner atoms hold a little charge at the Fermi level, in the tails of the electrode's states or in states of their own.", "In LAK the program warned that some Bader basins are unstable, as they can be in a metal, so those atoms' charges are less sure."], "conventions": "A formation energy exchanges atoms with N₂ molecules. Edges and peaks count from the Fermi level, and the near atoms' places from the defect, with z rising through the oxide from interface 1 to 2. The barrier runs from the Fermi level to the oxide's conduction edge. The bands' shift fades towards a far electrode because the two are shorted. The barrier's shift follows that of the bands back to the nearer interface, and a positive one raises the electrode's effective work function.", "the_site_in_the_clean_stack_in_r²SCAN": [{"atom": "N49", "bonds_angstrom": ["Ti 2.09", "Ti 2.09", "Ti 2.12", "Ti 2.13", "Ti 2.15", "Ti 2.15"], "bader_charge": -1.83}], "formation_energy_eV": {"HSE06": 2.28, "LAK": 2.63, "r²SCAN": 2.76, "PBEsol": 2.53}, "electron_barrier_of_the_clean_interface_eV": {"HSE06": 0.57, "LAK": 0.39, "r²SCAN": 0.38, "PBEsol": 0.32}, "shift_of_that_barrier_eV": {"HSE06": -0.01, "LAK": -0.01, "r²SCAN": -0.01, "PBEsol": -0.01}, "agreement_of_the_functionals": {"formation_energy": "the same sign in all, with a spread of 0.48 eV, or 19% of its mean size", "shift_of_the_barrier": "within 0.02 eV of zero in all, with a spread of 0.00 eV"}, "relaxed_structure": {"r²SCAN": {"bonds_angstrom": {"Ti28": {"N1": 2.03, "N35": 2.1, "N25": 2.11, "N26": 2.13, "N34": 2.15}, "Ti76": {"N73": 2.1, "N83": 2.1, "N97": 2.11, "N82": 2.13, "N74": 2.14}, "Ti55": {"N51": 2.03, "N25": 2.09, "N73": 2.1, "N52": 2.14, "N61": 2.15}, "Ti67": {"N69": 2.02, "N83": 2.1, "N35": 2.11, "N68": 2.12, "N50": 2.16}, "Ti66": {"N54": 2.06, "N34": 2.08, "N68": 2.1, "N82": 2.12, "N61": 2.13}, "Ti56": {"N53": 2.05, "N74": 2.08, "N52": 2.1, "N26": 2.11, "N50": 2.13}}, "distances_across_the_vacancy_angstrom": {"Ti67–Ti66": {"now": 3.03, "clean": 2.93}, "Ti55–Ti56": {"now": 3.04, "clean": 2.93}, "Ti28–Ti66": {"now": 3.07, "clean": 2.97}, "Ti76–Ti55": {"now": 3.08, "clean": 2.97}, "Ti28–Ti67": {"now": 3.06, "clean": 2.97}, "Ti28–Ti55": {"now": 3.08, "clean": 2.98}}, "largest_move_of_a_host_atom_angstrom": {"within 5 Å": 0.1, "beyond": 0.02}, "near_atoms_angstrom": {"Ti28": [-0.01, -0.01, -2.14], "Ti76": [0.0, 0.0, 2.17], "Ti55": [2.15, -0.46, 0.01], "Ti67": [-2.16, 0.46, -0.02], "Ti66": [0.31, 2.21, -0.03], "Ti56": [-0.32, -2.22, 0.01], "N61": [2.37, 1.69, -0.01], "N50": [-2.38, -1.7, -0.01], "N25": [2.06, -0.43, -2.08], "N83": [-2.06, 0.43, 2.09], "N73": [2.05, -0.43, 2.1], "N82": [0.3, 2.11, 2.09], "N74": [-0.31, -2.11, 2.09], "N35": [-2.07, 0.42, -2.12], "N26": [-0.31, -2.12, -2.1], "N34": [0.3, 2.12, -2.12], "N68": [-1.76, 2.54, -0.03], "N52": [1.76, -2.56, 0.01], "N1": [0.0, 0.0, -4.16], "N69": [-4.14, 0.85, 0.0], "N51": [4.14, -0.86, 0.03], "N97": [0.0, 0.0, 4.28], "N54": [0.62, 4.24, -0.03], "N53": [-0.63, -4.25, 0.01]}}}, "electrons": {"HSE06": {"oxide_edges_nearest_the_defect_in_the_clean_stack_eV": {"valence": -4.64, "conduction": 0.57}, "bader_charges": {"Ti28": 1.59, "Ti76": 1.58, "Ti55": 1.62, "Ti67": 1.63, "Ti66": 1.62, "Ti56": 1.62}, "their_changes_from_the_clean_stack": {"Ti28": -0.28, "Ti76": -0.25, "Ti55": -0.26, "Ti67": -0.24, "Ti66": -0.25, "Ti56": -0.25}, "spin_on_the_near_atoms_muB": 0.02, "shift_of_the_oxide's_bands_eV_by_distance_from_that_interface": {"5 Å": -0.01, "8 Å": -0.01, "11 Å": -0.01, "14 Å": -0.01, "17 Å": 0.0}}, "LAK": {"oxide_edges_nearest_the_defect_in_the_clean_stack_eV": {"valence": -3.9, "conduction": 0.39}, "bader_charges": {"Ti28": 1.62, "Ti76": 1.61, "Ti55": 1.63, "Ti67": 1.65, "Ti66": 1.63, "Ti56": 1.64}, "their_changes_from_the_clean_stack": {"Ti28": -0.27, "Ti76": -0.24, "Ti55": -0.27, "Ti67": -0.25, "Ti66": -0.27, "Ti56": -0.25}, "spin_on_the_near_atoms_muB": 0.01, "shift_of_the_oxide's_bands_eV_by_distance_from_that_interface": {"5 Å": -0.01, "8 Å": -0.01, "11 Å": -0.01, "14 Å": -0.01, "17 Å": -0.01}}, "r²SCAN": {"oxide_edges_nearest_the_defect_in_the_clean_stack_eV": {"valence": -3.78, "conduction": 0.38}, "bader_charges": {"Ti28": 1.55, "Ti76": 1.54, "Ti55": 1.58, "Ti67": 1.59, "Ti66": 1.58, "Ti56": 1.58}, "their_changes_from_the_clean_stack": {"Ti28": -0.27, "Ti76": -0.25, "Ti55": -0.25, "Ti67": -0.24, "Ti66": -0.25, "Ti56": -0.25}, "spin_on_the_near_atoms_muB": 0.01, "shift_of_the_oxide's_bands_eV_by_distance_from_that_interface": {"5 Å": -0.01, "8 Å": -0.01, "11 Å": -0.01, "14 Å": -0.01, "17 Å": -0.01}}, "PBEsol": {"oxide_edges_nearest_the_defect_in_the_clean_stack_eV": {"valence": -3.27, "conduction": 0.32}, "bader_charges": {"Ti28": 1.47, "Ti76": 1.46, "Ti55": 1.5, "Ti67": 1.51, "Ti66": 1.5, "Ti56": 1.5}, "their_changes_from_the_clean_stack": {"Ti28": -0.25, "Ti76": -0.23, "Ti55": -0.23, "Ti67": -0.22, "Ti66": -0.23, "Ti56": -0.23}, "spin_on_the_near_atoms_muB": 0.0, "shift_of_the_oxide's_bands_eV_by_distance_from_that_interface": {"5 Å": -0.01, "8 Å": -0.01, "11 Å": -0.01, "14 Å": -0.01, "17 Å": -0.01}}}, "run_times": ["search of the defect's forms with the learned potential PET-MAD (287 atoms): 121 s on 16 vCPUs (AMD EPYC).", "relaxation with r²SCAN, 2 runs (287 to 288 atoms): 156 to 746 s each on 16 vCPUs (AMD EPYC).", "single point with r²SCAN, 4 runs (287 to 288 atoms): 542 to 1,011 s each on 32 vCPUs (AMD EPYC).", "relaxation with r²SCAN (288 atoms): 339 s on 32 vCPUs (AMD EPYC).", "relaxations with a learned potential, and not DFT (287 atoms): 6 s on one shared H100.", "single point with r²SCAN (287 atoms): 2,370 s on 16 vCPUs (AMD EPYC).", "single point with HSE06 (288 atoms): 288 s on one H200.", "single point with HSE06 (287 atoms): 289 s on one H100.", "single point with LAK (288 atoms): 827 s on 32 vCPUs (AMD EPYC).", "single point with LAK (287 atoms): 2,238 s on 16 vCPUs (AMD EPYC).", "single point with PBEsol (288 atoms): 513 s on 32 vCPUs (AMD EPYC).", "single point with PBEsol (287 atoms): 1,407 s on 16 vCPUs (AMD EPYC)."]}